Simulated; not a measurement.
{"formula": "Sr2LaGaO5", "space_group": "Fmmm", "property": "point defect", "of": {"defect": "Sr on La's site"}, "method": {"name": "r²SCAN supercell at one k-point, searched from several starting structures in PBEsol, relaxed in VASP, given its energies by single points in our DFT code, corrected for its size, and set against HSE06's band edges", "program": "VASP 6.6.1 for the supercells' structures, with our DFT code for their energies, our DFT code for the band edges and the permittivity, and pydefect 0.10.1 for the correction", "known_error": "This sort of defect wasn't checked systematically, but donors' levels deeper than 0.1 eV were 0.4 eV from measured ones on average, and anion vacancies' 0.6 eV, and localised holes were up to 0.8 eV too deep; formation energies were 0.5 eV off for Schottky and Frenkel pairs, nearly all in halides, and a like calculation of neutral oxygen vacancies was 0.8 eV off. All those tests but the oxygen vacancies' had VASP's energies for the supercells, and not our DFT code's. The cells weren't relaxed again in our DFT code, which would usually change the energies only slightly. A capture's relaxation and emission peak are more sensitive to that."}, "notes": ["Charges from +1 to −1 were calculated, in a supercell of 72 atoms whose images lie 9.7 Å apart. There, at one mean-value k-point, away from Γ, VASP relaxed ten defect structures with PBEsol, and then, with r²SCAN, the best at each charge that the defect held. A relaxation stops, often at its first step in the second functional, once it is predicted to gain under 4 meV more in the first or 8 meV in the second, and that gain is counted. One that runs out of steps may have up to 50 meV left. The size correction (after Kumagai and Oba) uses a static permittivity of 36 to 53 by axis.", "This Sr has no valence electron left to give once the defect's charge is −1, so at +1 the further holes are on the host's atoms. Only the nearest neighbours are listed, so longer bonds may be left out. HSE06 often makes so wide a gap too narrow, by a few tenths of an eV or, in the widest, by over 2 eV, so levels may lie further from one edge or both than is given, and one just inside the true gap may be missed. The edges' error also passes into the formation energies of charged states, and of those with a shallow or localised carrier.", "The remaining notes are on the crystal's structure and ground state.", "The gap in r²SCAN is typically 20 to 30% too narrow, by our tests."], "caution": "Some of these results are doubtful; see the notes after them.", "structure": {"cell": {"a": 9.583, "b": 9.702, "c": 11.353}, "sites": [["Sr", "8f", 0.25, 0.25, 0.25], ["Sr", "8g", 0.1734, 0, 0], ["La", "8h", 0, 0.3208, 0], ["Ga", "8i", 0, 0, 0.2486], ["O", "8e", 0.25, 0.25, 0], ["O", "16m", 0, 0.1474, 0.1463], ["O", "16n", 0.1429, 0, 0.356]], "relaxed_in": "r²SCAN", "starting_structure": "a calculated one from the Materials Project"}, "values": {"host_band_gap_eV": 4.99, "stable_charges": null, "transition_levels": [{"charges": "+1/0", "above_valence_band_eV": null, "below_conduction_band_eV": null}, {"charges": "0/-1", "above_valence_band_eV": null, "below_conduction_band_eV": null}], "formation_energy_with_fermi_level_at_valence_band_top_eV": {"+1": null, "0": 0.48, "-1": 1.28}, "formation_energy_with_fermi_level_in_mid_gap_eV": -1.21, "growth_for_these_energies": {"favours_the_defect": "most", "chemical_potentials_from_elements_at_0_K_eV": {"Sr": -4.85, "La": -7.61}, "in_equilibrium_with": ["O₂ gas at 1000 K and 1 bar", "solid SrLaGaO₄ from the Materials Project", "solid Sr₄Ga₂O₇ (structure by analogy)"]}, "opposite_growth": {"chemical_potentials_from_elements_at_0_K_eV": {"Sr": -2.14, "La": -3.49}, "in_equilibrium_with": ["solid SrO from the Materials Project", "solid SrLaGaO₄ from the Materials Project", "solid SrGa₄ from the Materials Project", "solid La₃GaO₆ from the Materials Project"], "adds_to_formation_energy_eV": 1.41}, "unpaired_electrons": {"+1": null, "0": 1, "-1": 0}, "capture_of_a_carrier": {"charge_before": 0, "captures": "electron", "zero_phonon_line_eV": 4.18, "relaxation_energy_eV": 1.22, "mean_phonon_energy_meV": 39, "huang_rhys_factor": 31.2, "classical_barrier_to_nonradiative_capture_eV": 1.8, "emission_peak_if_radiative_eV": 2.96, "emission_width_at_300_K_eV": 0.64}}, "ground_state": {"method": "r²SCAN", "program": "our DFT code", "energy_above_hull_meV_per_atom": 4, "magnetic_order": "none"}, "notes_on_the_results": {"notes": ["Aligned by the mean electrostatic potential, HSE06's valence-band top lies 0.73 eV below r²SCAN's, and its conduction-band bottom 0.28 eV above r²SCAN's, whose gap is 3.98 eV with the supercell's settings. Unless it is said below, a deep level stays put while those edges move, so its depth changes by that edge's shift.", "The formation energies and levels are from single points in our DFT code with r²SCAN, at the same k-point, on the structures that VASP relaxed: the perfect cell's and the defect's at charges of +1 and −1, and also as the trapped hole distorts it. The elements' energies are our DFT code's too, as the chemical potentials are. The structures, the spins, the orbitals that decide which states count and the relaxation that follows a capture are VASP's. So are r²SCAN's own gap and band edges above, and the energy by which the perfect crystal traps a carrier, which therefore compares only roughly with the energies here.", "The level (+1/0) isn't settled, since if the localised hole comes out too deep, it comes out too near the valence band. At the level (0/−1) the hole is localised on a single O (one with 1 La and 5 Sr neighbours). Its energy is taken from the orbital that it empties, in the distorted cell with that orbital filled, since r²SCAN would spread it out, and moves with the valence-band top from r²SCAN to HSE06.", "At a charge of −1, it has 8 O at 2.39 to 2.85 Å, where La had 8 O at 2.36 to 2.75 Å. At a charge of +1, it has 7 O at 2.41 to 2.71 Å, where La had 8 O at 2.36 to 2.75 Å (of which 1 O is now 3.13 Å away), and lies 0.3 Å off the site, and one O atom has moved 1.2 Å off its site, and two O have formed a bond of 1.53 Å. At a charge of 0 the defect has the localised hole. 77% of its orbital is on one O. The O's bond to La, of 2.38 Å, lengthens by 0.28 Å, and its 5 bonds to Sr, of 2.52 to 3.00 Å, change by between −0.05 and +0.21 Å.", "These energies put the crystal 4 meV per atom above its competing phases of other formulas, which is within the functional's error, so it is taken as level with them, which narrows the chemical potentials' range or fixes them.", "At a charge of 0 the defect can capture an electron from the conduction-band bottom, which frees 4.18 eV. The atoms then move, by 3.8 amu^½ Å in mass-weighted distance, and give 1.22 eV to phonons, so the emission peaks at 2.96 eV. Of that relaxation, 0.44 eV is the correction for the cell's size, mostly for the ions' polarisation beyond it. The motion and its forces are only those within the cell. By the forces that set off that motion, the phonons' mean energy is 39 meV, and so the Huang–Rhys factor is 31. That makes the band 0.51 eV wide at half its height in the cold, and 0.64 eV at 300 K. The two states' parabolas cross 1.8 eV up, which is the classical barrier to capture without light. Any error in HSE06's gap passes into these energies. Stiff modes rule the phonons' mean energy, so the Huang–Rhys factor is a lower bound. In our tests in GaN, this method's emission peaks were 0.15 to 0.9 eV too low.", "Much of the conduction-band bottom lies on La, whose 4f levels r²SCAN misplaces, so the defect's levels are less sure than usual.", "By this method a hole also traps itself in the perfect crystal, by 0.60 eV, so no more than the rest of its depth binds it to the defect.", "O₂ is taken as no richer than at 1000 K and 1 bar, and all else is at 0 K. With the Fermi level less than 3.71 eV below the conduction-band bottom its energy is below zero, so it would form until it had pushed the Fermi level back.", "With two or more holes, this defect may have a lower structure than the search found, since two O atoms can then bond, and not every pair was tried. So the values that this is likeliest to change aren't given, and the others are for the structures that were found."]}, "run_times": {"this_property": ["Our DFT code, r²SCAN single point (18 atoms, 32 k-points): 14 s on 4 vCPUs (Intel Xeon).", "Our DFT code, HSE06 single point with band energies (18 atoms, 3×3×3 k-mesh, bands at 2 k-points): 72 s on 16 vCPUs (Intel Xeon).", "Our DFT code, r²SCAN single point with band energies (18 atoms, 75 k-points, bands at 4 k-points): 26 s on 4 vCPUs (Intel Xeon).", "Our DFT code, r²SCAN DFPT Γ-point phonons, permittivity and Born charges with their ground state (18 atoms, 32 k-points, further k-points of its own for the field's response): 35 s on 16 vCPUs (AMD EPYC).", "pydefect, finite-size charge corrections, 20 runs: 2 to 4 s each on 4 vCPUs, summing to 48 s.", "Our DFT code, r²SCAN single point, 4 runs (72 atoms, 1 k-point): from 21 s to 73 s (both of those: charged cell) on 4 vCPUs (Intel Xeon), summing to 3.1 min.", "Our DFT code, r²SCAN single point with band energies (18 atoms, 75 k-points, bands at 14 k-points): 28 s on 4 vCPUs (Intel Xeon).", "Its runs, timed or not, include those on the perfect crystal, and any on an element, but not those behind its hull of competing phases."]}}